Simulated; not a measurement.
{"kind": "the pinning of a ferroelectric domain wall by a point defect", "material": "AlN", "phase": "wurtzite (P6₃mc), whose non-polar parent has flat hexagonal layers. That phase is assumed, and needn't be the stable one, nor switch in practice", "condition": "a bulk crystal strained across its polar axis, by +4% in both directions, with c relaxed, as in a film", "wall": "180° wall on (21-30), an IDB* with a kink every 2½ cells, whose step moves those kinks", "defect": "O in place of N, with a charge of +1", "site": "at (0.667, 0.333, 0) of the non-polar parent's cell", "method": "Plane-wave PAW DFT at 0 K, with no applied field and no zero-point energy, in our DFT code, whose builds are named with the runs below. The main method is r²SCAN+rVV10, on whose forces the structures were relaxed. The periodic cell has 216 sites and two walls, and is 29 Å long. Its vectors are held at the clean cell's, midway through a step. The defect repeats every 8.5 Å along the wall, one to 83 Å², and every energy is for that area. A uniform background balances its charge, with no correction. Its images make a charged sheet, whose field can attract a wall that is more polarisable than a domain. One wall was put at 8 places, 1.1 Å apart. At each, the defect began on its own site, wherever the switching had carried that, and its diffusion wasn't searched. Deep in a domain the defect lies 8.8 Å or more from either wall. Each time DFT relaxed it, the learned potential PET-MAD then relaxed 11 shaken copies, and DFT tried the lowest other forms that it found, and those from the wall's other places, if any. A wall's stated distance leaves out any slide or lean of under a fifth of a step. At its lowest place, the host's moves and any empty site count from a clean cell whose wall lies only about there, which can shift them by 0.1 Å or more. A climbing elastic band joins each place to the next. It began on the clean wall's path, and on another too where PET-MAD found a lower one from other orders of the moving rows. The values in r²SCAN, PBEsol, LDA and HSE06 are single points on the main method's structures, stretched to each one's own lattice, which tend to agree better than separate relaxations would. Our DFT code's energies are on a shifted 2×2×1 k-mesh, at a cutoff of 540 eV (510 in HSE06). Its search for lower electronic states was on for each of those points, which were closed shells, without spin.", "numerical_checks": "For 55 cases in AlN, GaN and ZnO, a cell of 1.5 or 2 times the area, with longer columns, changed 54 bindings by 0.012 eV on average (7% of their mean size, and 0.15 eV at most, though some under 0.04 eV rose by half or more), and one by 0.22 eV, or 46% (GaN's N vacancy with a charge of +3, which took another form in the wider cell). But the barrier through the defect, less the clean wall's, fell in 46 of the 47 that have one, on average by about 100% of its mean size, and in nine enough to change its sign. For three defects in PbTiO₃, at 2.25 times the area, those two changes were 27% and 87%. For six at HfO₂'s Pbca wall, at twice the area, they were 7% and 104%, and for a charged vacancy the second changed sign. At another of HfO₂'s (010) walls three bindings fell by 8 to 38%, most for a charged vacancy that had held the wall partway through a step. So barriers, and such bindings, hold only for the cell that is named. Other walls of fluorites, and the niobates, hadn't been compared so. In 16 cases VASP's bindings on the same structures differed by 4% on average. Three times as many shaken copies changed none of 15 defects in AlN, HfO₂ and PbTiO₃ by over 1 meV, but shakes can miss a lower form altogether. Only fluorites can have had such starts, and the method says if they did. ", "series": ["The 180° wall on (21-30), an IDB* with a kink every 2½ cells, whose step moves those kinks, in AlN, a bulk crystal strained across its polar axis, by +4% in both directions, with c relaxed, as in a film, with a defect at (0.667, 0.333, 0) of the non-polar parent's cell, in a supercell of 216 sites, changing the defect", "The 180° wall on (21-30), an IDB* with a kink every 2½ cells, whose step moves those kinks, in AlN, with O in place of N, with a charge of +1, at (0.667, 0.333, 0) of the non-polar parent's cell, changing the biaxial strain"], "lab_check": "No measured barrier or binding energy was found, nor any directly measured wall energy, so those are unchecked. The main method met five of six marks on walls' structure and gap, which were set beforehand. At GaN's (10-10) wall one domain's Ga layers lie 7.5 pm along c from the other's N layers, against a measured 8 ± 1 (7% less), and the wall expands by 4.7 pm, against 0 ± 4, which is the miss (1.7% of the planes' spacing; Labat et al., doi:10.1021/acsnano.5b03857). That plane is lower than (11-20), as is seen. The gap there is unchanged within 0.4%, where luminescence suggests a fall of 0.55% (arXiv:1607.04036). That met its mark only barely, so small changes of a gap shouldn't be trusted. In GaN with 31% Sc, the steps between facing columns are 2% larger for the metals, and 15% smaller for N, than those imaged in a film that its authors modelled at that share (arXiv:2312.08645).", "frame": "The wall lies in the xy plane, with the domain A above it and B below, and a step moves it upwards, so that B grows. From the non-polar parent, A's cations are shifted against its anions towards +x, and B's towards −x, and at a 90° wall both towards +z as well. A row is a line of atoms along x.", "meanings": "The binding energy is how far the lowest of the wall's places lies below the defect deep in the domain that it prefers. It's about zero or negative for a defect that repels the wall. The highest climb is the largest rise from any place to a later one as the wall passes, where steps beyond those calculated are taken to have the clean barrier.", "binding_energy_eV": {"r²SCAN+rVV10": 0.101, "r²SCAN": 0.101, "PBEsol": 0.097, "LDA": 0.098, "HSE06": 0.104}, "energy_deep_in_B_less_that_deep_in_A_eV": {"r²SCAN+rVV10": 0.0, "r²SCAN": 0.0, "PBEsol": 0.0, "LDA": -0.001, "HSE06": 0.0}, "clean_wall's_barrier_eV": {"r²SCAN+rVV10": 0.665, "r²SCAN": 0.678, "PBEsol": 0.581, "LDA": 0.598, "HSE06": 0.654}, "barrier_of_the_step_through_the_defect_upwards_and_downwards_eV": {"r²SCAN+rVV10": [0.523, 0.523], "r²SCAN": [0.546, 0.546], "PBEsol": [0.446, 0.446], "LDA": [0.456, 0.456], "HSE06": [0.518, 0.518]}, "highest_climb_to_pass_the_defect_upwards_and_downwards_eV": {"r²SCAN+rVV10": [0.766, 0.81], "r²SCAN": [0.779, 0.824], "PBEsol": [0.678, 0.714], "LDA": [0.696, 0.732], "HSE06": [0.758, 0.801]}, "agreement": "The methods agree on the sign of the defect's binding energy to the wall, and span 7% of the largest value. The methods agree on the sign of the barrier of the step through the defect, as the mean of its two directions, less the clean wall's, and span 7% of the largest value. The methods agree on the sign of the highest climb to pass the defect, in the harder direction, less the clean wall's barrier, and span 9% of the largest value.", "as_the_wall_passes": {"states": ["defect deep in A", "wall 3.9 Å below the defect", "top of band 1", "wall 2.8 Å below the defect", "top of band 2", "wall 1.8 Å below the defect", "top of band 3", "wall 0.7 Å below the defect", "top of band 4", "wall 0.4 Å above the defect", "top of band 5", "wall 1.4 Å above the defect", "top of band 6", "wall 2.5 Å above the defect", "top of band 7", "wall 3.5 Å above the defect", "defect deep in B"], "energies_eV": {"r²SCAN+rVV10": [0.0, -0.004, 0.698, 0.028, 0.709, 0.033, 0.64, -0.081, 0.442, -0.081, 0.566, -0.101, 0.621, 0.015, 0.653, -0.021, 0.0], "r²SCAN": [0.0, -0.004, 0.712, 0.029, 0.724, 0.034, 0.656, -0.081, 0.465, -0.081, 0.579, -0.101, 0.636, 0.016, 0.666, -0.021, 0.0], "PBEsol": [0.0, -0.003, 0.609, 0.023, 0.617, 0.027, 0.552, -0.081, 0.365, -0.081, 0.485, -0.097, 0.535, 0.011, 0.571, -0.018, 0.0], "LDA": [0.0, -0.003, 0.626, 0.022, 0.633, 0.026, 0.566, -0.082, 0.374, -0.082, 0.501, -0.099, 0.549, 0.011, 0.588, -0.018, -0.001], "HSE06": [0.0, -0.004, 0.687, 0.027, 0.697, 0.032, 0.631, -0.085, 0.433, -0.085, 0.552, -0.104, 0.612, 0.014, 0.643, -0.02, 0.0]}}, "in_r²SCAN+rVV10": {"clean_wall_energy_mJ_per_m2": 236, "single_domain": {"lattice_Å": {"a": 3.228, "c": 4.846}, "tensile_stress_GPa": {"a": 16.4, "c": 0.0}, "change_of_polarisation_as_the_wall_passes_by_Berry_phases_µC_per_cm2": 232.2}, "deep_in_A": {"O in place of N": {"distances_to_the_nearest_counter_ions_Å": [1.95, 2.01, 2.02, 2.02, 3.01], "Bader_charge": -1.79}, "furthest_move_of_a_host_atom": "Al, by 0.08 Å"}, "deep_in_B": {"O in place of N": {"distances_to_the_nearest_counter_ions_Å": [1.95, 2.01, 2.02, 2.02, 3.01], "Bader_charge": -1.79}, "furthest_move_of_a_host_atom": "Al, by 0.08 Å"}, "at_the_lowest_of_the_wall's_places": {"O in place of N": {"distances_to_the_nearest_counter_ions_Å": [1.98, 1.98, 2.01, 2.03, 3.01], "Bader_charge": -1.79}, "furthest_move_of_a_host_atom": "Al, by 0.12 Å"}}, "from_the_last_filled_level_to_the_first_empty_one_on_the_k-mesh_deep_in_A_deep_in_B_and_at_the_lowest_place_eV": {"about": "The charged sheet bends the bands across this cell, which can narrow these by 1 eV or more, and in a squat cell its images can widen them. So they're neither the crystal's gap nor a lone defect's level.", "r²SCAN+rVV10": [4.35, 4.34, 4.26], "HSE06": [5.1, 5.09, 5.01], "with_the_walls_and_no_defect": {"r²SCAN+rVV10": 4.87, "HSE06": 5.62}}, "structure_in_r²SCAN+rVV10": {"about": "The atoms within 3.9 Å of the defect at the lowest of the wall's places, in Å from it.", "atoms": ["O 0.000 0.000 0.000", "Al -0.554 -1.868 -0.329", "Al -0.551 1.269 -1.422", "Al 2.006 0.011 0.026", "Al 0.072 0.656 1.920", "N 1.964 0.619 1.827", "N 2.372 -1.811 -0.316", "N 2.371 1.235 -1.368", "Al -3.008 0.006 0.008", "N -2.433 -1.791 -0.314", "N -2.433 1.222 -1.353", "N -0.030 0.617 -3.123", "N -0.030 -2.421 -2.071", "N -0.040 -3.025 1.075", "N -0.029 3.053 -1.014", "N -0.439 2.440 2.186", "N -0.453 -0.595 3.228", "N -2.854 0.621 1.827", "Al 1.877 -2.429 -2.095", "Al 1.877 0.619 -3.152", "Al 1.876 3.074 -1.018", "Al -0.554 -1.211 -3.502", "Al 1.895 -3.048 1.086", "Al 0.054 -2.421 2.925", "Al -0.539 3.700 0.726"]}, "run_times": ["r²SCAN+rVV10 relaxation of the unit cell in our DFT code, with starts or steps proposed by the learned potential PET-MAD, and its Berry phases, 2 runs (4 atoms): 26 to 50 s each on 8 vCPUs (AMD EPYC).", "r²SCAN+rVV10 relaxations and elastic bands of a clean wall in our DFT code, with starts or steps proposed by the learned potential PET-MAD (108 atoms): 762 s on 8 vCPUs (AMD EPYC).", "r²SCAN+rVV10 single points in our DFT code, with a search for lower electronic states (108 atoms): 97 s on 8 vCPUs (AMD EPYC).", "r²SCAN+rVV10 relaxations and elastic bands of the clean wall in the defect's cell, in our DFT code, with starts or steps proposed by the learned potential PET-MAD (216 atoms): 2,131 s on 16 vCPUs (AMD EPYC).", "r²SCAN+rVV10 relaxations of the defect with the wall at one place, in our DFT code, with starts or steps proposed by the learned potential PET-MAD, 10 runs (216 atoms): 93 to 3,682 s each on 16 vCPUs (AMD EPYC, Intel Xeon).", "r²SCAN+rVV10 relaxations in our DFT code, where the defect's forms at the wall's places differed, from each other's: 7 s on 16 vCPUs (Intel Xeon).", "r²SCAN+rVV10 elastic bands of one step of the wall, in our DFT code, with starts or steps proposed by the learned potential PET-MAD, 7 runs (216 atoms): 769 to 2,008 s each on 16 vCPUs (AMD EPYC 9755, Intel Xeon).", "r²SCAN+rVV10 single points in our DFT code, with a search for lower electronic states, 2 runs (216 atoms): 390 to 1,156 s each on 16 vCPUs (AMD EPYC, AMD EPYC 9755).", "r²SCAN relaxation of the unit cell in our DFT code, with starts or steps proposed by the learned potential PET-MAD, and its Berry phases, 2 runs (4 atoms): 22 to 28 s each on 8 vCPUs (AMD EPYC).", "r²SCAN single points in our DFT code, with a search for lower electronic states, 2 runs (216 atoms): 291 to 1,003 s each on 16 vCPUs (AMD EPYC, AMD EPYC 9755).", "PBEsol relaxation of the unit cell in our DFT code, with starts or steps proposed by the learned potential PET-MAD, and its Berry phases, 2 runs (4 atoms): 20 to 32 s each on 8 vCPUs (AMD EPYC).", "PBEsol single points in our DFT code, with a search for lower electronic states, 2 runs (216 atoms): 179 to 820 s each on 16 vCPUs (AMD EPYC, AMD EPYC 9755).", "LDA relaxation of the unit cell in our DFT code, with starts or steps proposed by the learned potential PET-MAD, and its Berry phases, 2 runs (4 atoms): 17 to 19 s each on 8 vCPUs (AMD EPYC).", "LDA single points in our DFT code, with a search for lower electronic states, 2 runs (216 atoms): 158 to 548 s each on 16 vCPUs (AMD EPYC, AMD EPYC 9755).", "HSE06 relaxation of the unit cell in our DFT code, with starts or steps proposed by the learned potential PET-MAD, 2 runs (4 atoms): 19 to 23 s each on 8 vCPUs (AMD EPYC).", "HSE06 single points in our DFT code, with a search for lower electronic states (216 atoms): 3,358 s on 16 vCPUs (AMD EPYC).", "HSE06 single points in our DFT code, with a search for lower electronic states (216 atoms): 191 s on one H100."]}